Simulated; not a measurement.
{"defect": "interstitial O", "place": "1.8 Å into the amorphous HfO₂ from interface 1, amorphous HfO₂ under amorphous Al₂O₃", "stack": "amorphous HfO₂ on amorphous Al₂O₃", "series": ["interstitial O in a stack of amorphous HfO₂ on amorphous Al₂O₃, by its depth at interface 1, amorphous HfO₂ under amorphous Al₂O₃", "interstitial O beside site 228 in a stack of amorphous HfO₂ on amorphous Al₂O₃, and in stacks made from the same glass, by the share of Zr among Hf and Zr"], "model": "The clean cell has 250 atoms and is 11.0 × 11.0 Å in the plane. It repeats 12 Å of amorphous HfO₂ and 11 Å of amorphous Al₂O₃, with no vacuum. The periodic stack has 12 Å of amorphous HfO₂ and 11 Å of amorphous Al₂O₃, with two abrupt interfaces and no hydrogen. Both glasses were melted and quenched together, with walls to keep their cations from mixing, on the learned potential NEP89, and then annealed on the learned potential PET-MAD, while a restraint kept the layers from polarising along the normal. This one was chosen from 8 that r²SCAN relaxed, by their energies, gaps, built-in fields and odd coordinations. r²SCAN aged it by keeping whichever of 210 local disturbances lowered it, and relaxed its atoms and its period at a fixed area. It is one model of many possible local structures.", "method": "Plane-wave PAW DFT in our DFT code, with waves that fade out about a cutoff of 510 eV and end at 561, the one k-point (¼, ¼, ¼) and 0.01 eV of Gaussian smearing. The meta-GGA r²SCAN and the screened hybrid HSE06 each relaxed all the atoms, at a fixed lattice. The learned potential PET-MAD, which knows no charge, relaxed 76 starts near this site and proposed 23 forms. Rough neutral single points, and then the relaxed states' orbitals, suggested which charges could be stable with the Fermi level between about -0.2 and 5.6 eV on HSE06's scale below. No charge past ±4 was tried, nor past ±2 in a cell that differs from the clean one only by an O atom or an added H. r²SCAN relaxed the likeliest forms, and some that were built by rule, with the charge +2, +1, 0, −1 or −2. In each charge that it held, it also relaxed any new form among the lowest two that another learned potential found from those forms and 32 or more distortions. That search had two rounds, whose starts and forms are counted together, repeats included. The second had more and other distortions, and handed up to twice as many forms to r²SCAN. HSE06 relaxed the lowest of them and further starts, with the charge +2, +1, 0, −1 or −2. Each charge's lowest state was then solved again, in every functional, with a free spin and a search for lower electronic states. A charge counts only if it stays at the defect. Its periodic images are removed by this study's own solution of Komsa and Pasquarello's model, with a Gaussian charge and a fitted dipole between layers of calculated permittivity, lined up at the far atoms. As a check, HSE06 relaxed each state again in a cell of twice the area, without that search. A layer's band edges are calculated apart, in the same functional on a k-mesh, and lined up by the potential at its inner atoms. They are the bulk material's, and lack a thin layer's confinement, though a monolayer's are those of the lone sheet. A crystal's have r²SCAN's shift from spin–orbit coupling, which nothing else has, and a glass's lie in the tails of its bands. No energy has vibrations or temperature.", "known_errors": "Against 10 measured levels of dangling bonds at Si and SiC under SiO₂, HSE06 was 0.58 eV off on average (28% of the gap). That failed our check, as it did no better between like cases than predicting no change. On Si its +1/0 levels were on average 0.31 eV too low (28%), and its 0/−1 levels 0.13 eV too high (12%). On SiC those of a C adatom over a second-layer C, which may not be the measured centre, were 2.01 eV too high (62%). Against 46 measured levels of main-group defects in bulk crystals, placed in the middle of such stacks' channels, HSE06 gave a value for 43, and was 0.13 eV off on average (7% of the gap). That missed our marks, but beat predicting no change between like cases. Against 24 measured levels of transition metals placed likewise, HSE06 was 0.18 eV off on average (13% of the gap). That passed our check. Against 9 measured levels in insulators, which are less surely assigned, HSE06 gave a value for 7, and was 0.54 eV off on average (8% of the insulator's calculated gap), mostly too low. That missed our marks, but beat predicting no change between like cases. Against 36 measured valence offsets at insulators, HSE06 was 0.73 eV off on average (36% of their size), mostly too low. That missed our marks, but beat predicting no change between like cases. HSE06's isotropic hyperfine couplings were a median of 22% from 9 measured ones. That missed our marks, but beat predicting no change between like cases. This stack's HSE06 barrier for electrons from amorphous HfO₂ into amorphous Al₂O₃, as a mean over its interfaces, is 0.35 eV (126%) under the difference of their measured barriers on Si, and has the opposite sign, so which side's band edge is the higher is probably wrong here. A 4×4 k-mesh moved r²SCAN's formation energies of seven defects by up to 0.03 eV (about 1%) in a stack on Si that is 12 Å wide, and a Si vacancy's by 0.18 eV (about 5%) in one of 11 Å. The search for forms had one round unless the method says two, and it can miss a lower one, above all in a glass. After one round, a harder search put some charge over 0.1 eV lower in r²SCAN in 18 of 70 random defects, by 0.55 eV on average (19% of those formation energies) and up to 1.3. After two, a third round did so in 8 of 50 others, by 0.47 eV on average (23% of those formation energies) and up to 1.0. A state with fewer than two unpaired electrons had our DFT code's light search for lower electronic states, and its standard one lowered none of 180 such states. In 139 defects, VASP's r²SCAN levels on the same structures differed by 0.02 eV on average (0.8% of the first layer's HSE06 gap).", "notes": ["In HSE06's charge 0 the added atom has displaced one of the stack's own, which leaves O82 as the interstitial. ", "In HSE06's charge +2 the added atom has pushed one of the stack's own over 2 Å away. The place given is the added atom's, and the trap may lie several Å from it.", "In HSE06's charge −1 and −2 the atoms that have moved or rebonded reach nearly or right across the cell, so that form may need its own periodic images. ", "A level within about 1 eV of an edge of amorphous Al₂O₃ may be that of a carrier which the glass traps by itself, beside the defect.", "In charge +2 it lies 1.9 Å into the amorphous Al₂O₃ from interface 1, amorphous HfO₂ under amorphous Al₂O₃.", "In charge +1 it lies 2.1 Å into the amorphous Al₂O₃ from interface 1, amorphous HfO₂ under amorphous Al₂O₃.", "In charge −1 it lies 1.1 Å into the amorphous Al₂O₃ from interface 1, amorphous HfO₂ under amorphous Al₂O₃.", "In charge −2 it lies 1.4 Å into the amorphous Al₂O₃ from interface 1, amorphous HfO₂ under amorphous Al₂O₃.", "In HSE06 the conduction band of amorphous Al₂O₃ reaches into the gap of amorphous HfO₂, to 5.30 eV, so a level or a Fermi level over that lies in that band."], "conventions": "Edges, levels and orbitals count from each functional's own valence edge of amorphous HfO₂, where that layer comes nearest to the defect. A formation energy has the Fermi level there, and exchanges atoms with O₂ molecules. Atoms keep their numbers in the clean stack. The near atoms' places count from the defect's centre, with z across the layers. Each is at its periodic image nearest that, so a bond may cross the cell's edge. An IAO charge is an atom's charge in our DFT code's intrinsic atomic orbitals. A distortion includes any shift of whole layers against each other, which so small a cell can exaggerate.", "band_edges_eV": {"HSE06": {"amorphous HfO₂": {"valence": 0.0, "conduction": 5.55}, "amorphous Al₂O₃": {"valence": -0.14, "conduction": 5.3}}, "HISS": {"amorphous HfO₂": {"valence": 0.0, "conduction": 6.36}, "amorphous Al₂O₃": {"valence": -0.22, "conduction": 6.29}}, "TASK": {"amorphous HfO₂": {"valence": 0.0, "conduction": 5.32}, "amorphous Al₂O₃": {"valence": -0.09, "conduction": 6.03}}, "r²SCAN": {"amorphous HfO₂": {"valence": 0.0, "conduction": 4.44}, "amorphous Al₂O₃": {"valence": -0.09, "conduction": 4.28}}}, "lowest held charges as the Fermi level rises through the gap of amorphous HfO₂": {"HSE06": ["+2", "0", "−2"], "HISS": ["+2", "0", "−2"], "TASK": ["+1", "0", "−1", "−2"], "r²SCAN": ["0", "−2"]}, "charge_transition_levels": [{"charges": "+2/+1", "eV": {"HSE06": 0.87, "HISS": 1.26, "TASK": -0.17, "r²SCAN": 0.02}, "against amorphous HfO₂": {"in the gap": ["HSE06", "HISS", "r²SCAN"], "under the valence edge": ["TASK"]}, "in_HSE06": {"both_charges_can_be_the_lowest": false, "mass_weighted_distortion_angstrom_root_u": 12.4, "note": "The two charges differ in their bonds, so the distortion and any relaxation energy include that rebonding, which may have a barrier.", "from the edges of amorphous HfO₂, eV": {"over_valence": 0.87, "under_conduction": 4.68}, "from the edges of amorphous Al₂O₃, eV": {"over_valence": 1.02, "under_conduction": 4.42}, "at the fixed atoms of charge +2": {"vertical_level_eV": 5.18, "relaxation_energy_eV": 4.3}, "eV in a cell of twice the area": 0.84}}, {"charges": "+2/0", "eV": {"HSE06": 0.71, "HISS": 1.05, "TASK": -0.07, "r²SCAN": -0.08}, "against amorphous HfO₂": {"in the gap": ["HSE06", "HISS"], "under the valence edge": ["TASK", "r²SCAN"]}, "in_HSE06": {"both_charges_can_be_the_lowest": true, "mass_weighted_distortion_angstrom_root_u": 26.6, "note": "The two charges differ in their bonds, so the distortion and any relaxation energy include that rebonding, which may have a barrier.", "from the edges of amorphous HfO₂, eV": {"over_valence": 0.71, "under_conduction": 4.85}, "from the edges of amorphous Al₂O₃, eV": {"over_valence": 0.85, "under_conduction": 4.59}, "eV in a cell of twice the area": 0.73}}, {"charges": "+1/0", "eV": {"HSE06": 0.54, "HISS": 0.84, "TASK": 0.03, "r²SCAN": -0.18}, "against amorphous HfO₂": {"in the gap": ["HSE06", "HISS", "TASK"], "under the valence edge": ["r²SCAN"]}, "in_HSE06": {"both_charges_can_be_the_lowest": false, "mass_weighted_distortion_angstrom_root_u": 21.7, "note": "The two charges differ in their bonds, so the distortion and any relaxation energy include that rebonding, which may have a barrier.", "from the edges of amorphous HfO₂, eV": {"over_valence": 0.54, "under_conduction": 5.02}, "from the edges of amorphous Al₂O₃, eV": {"over_valence": 0.68, "under_conduction": 4.76}, "at the fixed atoms of charge +1": {"vertical_level_eV": 3.82, "relaxation_energy_eV": 3.29}, "eV in a cell of twice the area": 0.62}}, {"charges": "0/−1", "eV": {"HSE06": 2.29, "HISS": 3.15, "TASK": 0.48, "r²SCAN": 1.19}, "against amorphous HfO₂": {"in the gap": ["HSE06", "HISS", "TASK", "r²SCAN"]}, "in_HSE06": {"both_charges_can_be_the_lowest": false, "mass_weighted_distortion_angstrom_root_u": 26.7, "note": "The two charges differ in their bonds, so the distortion and any relaxation energy include that rebonding, which may have a barrier.", "from the edges of amorphous HfO₂, eV": {"over_valence": 2.29, "under_conduction": 3.26}, "from the edges of amorphous Al₂O₃, eV": {"over_valence": 2.43, "under_conduction": 3.01}}}, {"charges": "0/−2", "eV": {"HSE06": 1.78, "HISS": 2.35, "TASK": 0.81, "r²SCAN": 0.92}, "against amorphous HfO₂": {"in the gap": ["HSE06", "HISS", "TASK", "r²SCAN"]}, "in_HSE06": {"both_charges_can_be_the_lowest": true, "mass_weighted_distortion_angstrom_root_u": 21.4, "note": "The two charges differ in their bonds, so the distortion and any relaxation energy include that rebonding, which may have a barrier.", "from the edges of amorphous HfO₂, eV": {"over_valence": 1.78, "under_conduction": 3.78}, "from the edges of amorphous Al₂O₃, eV": {"over_valence": 1.92, "under_conduction": 3.52}}}, {"charges": "−1/−2", "eV": {"HSE06": 1.26, "HISS": 1.55, "TASK": 1.14, "r²SCAN": 0.65}, "against amorphous HfO₂": {"in the gap": ["HSE06", "HISS", "TASK", "r²SCAN"]}, "in_HSE06": {"both_charges_can_be_the_lowest": false, "mass_weighted_distortion_angstrom_root_u": 24.4, "note": "The two charges differ in their bonds, so the distortion and any relaxation energy include that rebonding, which may have a barrier.", "from the edges of amorphous HfO₂, eV": {"over_valence": 1.26, "under_conduction": 4.29}, "from the edges of amorphous Al₂O₃, eV": {"over_valence": 1.4, "under_conduction": 4.03}, "at the fixed atoms of charge −1": {"vertical_level_eV": 3.27, "relaxation_energy_eV": 2.01}}}], "U = E(q+1) + E(q−1) − 2E(q), in eV, by q": {"+1": {"HSE06": -0.34, "HISS": -0.42, "TASK": 0.2, "r²SCAN": -0.21}, "0": {"HSE06": 1.75, "HISS": 2.32, "TASK": 0.45, "r²SCAN": 1.37}, "−1": {"HSE06": -1.03, "HISS": -1.6, "TASK": 0.66, "r²SCAN": -0.54}}, "charge_states": [{"charge": "+2", "formation_energy_eV": {"HSE06": -0.52, "HISS": -1.4, "r²SCAN": 0.91}, "in_HSE06": {"net_spin_moment_mu_B": 0, "atoms": [{"atom": "O251", "bonds_angstrom": {"O244": 1.485, "Al140": 1.867, "Al124": 1.935}, "bond_angles_degrees": [103.3, 118.9, 122.9], "iao_charge": -0.43}, {"atom": "Hf22", "bonds_angstrom": {"O117": 1.987, "O41": 2.014, "O64": 2.076, "O82": 2.078, "O228": 2.297, "O53": 2.392, "O103": 2.521}, "iao_charge": 1.64, "iao_charge_in_the_clean_stack": 1.63}, {"atom": "O244", "bonds_angstrom": {"O228": 1.386, "O251": 1.485}, "bond_angles_degrees": [115.3], "iao_charge": 0.0, "iao_charge_in_the_clean_stack": -0.83}, {"atom": "Al124", "bonds_angstrom": {"O220": 1.772, "O88": 1.863, "O251": 1.935, "O232": 1.953, "O176": 1.982}, "iao_charge": 1.3, "iao_charge_in_the_clean_stack": 1.31}, {"atom": "O228", "bonds_angstrom": {"O244": 1.386, "Al132": 1.947, "Hf22": 2.297}, "bond_angles_degrees": [105.5, 106.7, 140.9], "iao_charge": -0.37, "iao_charge_in_the_clean_stack": -0.92}, {"atom": "Al131", "bonds_angstrom": {"O82": 1.707, "O88": 1.753, "O247": 1.783, "O118": 1.826}, "bond_angles_degrees": [90.7, 107.0, 108.6, 110.9, 119.6, 120.1], "iao_charge": 1.24, "iao_charge_in_the_clean_stack": 1.29}, {"atom": "Al132", "bonds_angstrom": {"O190": 1.808, "O220": 1.817, "O94": 1.847, "O178": 1.847, "O228": 1.947}, "iao_charge": 1.28, "iao_charge_in_the_clean_stack": 1.28}, {"atom": "Al140", "bonds_angstrom": {"O116": 1.71, "O78": 1.758, "O63": 1.817, "O251": 1.867}, "bond_angles_degrees": [91.5, 92.3, 100.1, 114.0, 125.2, 135.7], "iao_charge": 1.4, "iao_charge_in_the_clean_stack": 1.38}], "new_bonds_angstrom": {"Hf8–O90": 2.33, "Hf22–O53": 2.39, "Hf22–O103": 2.52, "Hf22–O228": 2.3, "O115–Al168": 1.88, "O118–Al131": 1.83, "Al124–O251": 1.94, "Al132–O228": 1.95, "Al140–O251": 1.87, "O228–O244": 1.39, "O244–O251": 1.48}, "broken_bonds_angstrom": {"Hf22–O244": 2.98, "Al124–O228": 3.14, "Al131–O228": 3.18, "Al132–O244": 2.7, "Al140–O228": 3.96, "Al168–O244": 2.32}, "largest_move_of_a_host_atom_angstrom": {"within 5 Å": 2.75, "beyond": 0.41}, "localised_orbitals": [{"eV": 4.54, "spin": "both", "filling": 0.0, "share_on_the_near_atoms": 0.9, "largest_shares": {"O244": 0.33, "O251": 0.32, "O228": 0.12}}], "included_correction_for_periodic_images_eV": 0.18, "near_atoms_angstrom": {"O247": [-0.02, 0.06, -0.32], "Al134": [1.22, 0.89, 0.75], "Al131": [0.73, -1.3, -1.2], "Hf2": [-1.77, 0.77, -1.28], "O191": [0.46, 0.78, 2.49], "O238": [2.15, 1.49, -0.69], "O251": [0.13, -2.22, 1.62], "O242": [0.54, 2.64, 0.79], "O88": [1.99, -1.98, -0.19], "O82": [-0.54, -2.3, -1.75], "O48": [-0.5, 2.11, -2.14], "O221": [-3.01, -0.48, -0.13], "O232": [2.77, -0.15, 1.33], "O116": [-1.91, -0.54, 2.37], "Al124": [2.04, -1.93, 1.67], "O118": [1.93, -0.99, -2.53], "Al152": [-1.38, 1.12, 2.85], "Hf24": [0.95, 3.24, -1.12], "Al140": [-1.0, -1.82, 3.05], "O244": [-0.38, -3.53, 1.14], "O228": [0.39, -4.15, 0.18], "O176": [2.02, -1.27, 3.54], "Hf22": [-0.95, -4.34, -1.68], "O220": [2.31, -3.64, 2.07], "O103": [-2.91, -2.95, -2.45], "O64": [-0.39, 4.66, -1.71], "O63": [-0.45, -1.5, 4.76], "O78": [-1.28, -3.51, 3.4], "O94": [1.97, 4.86, -0.39], "O41": [-0.29, -3.93, -3.53], "Al132": [1.8, -5.11, 1.13], "O190": [0.63, 5.09, 2.25], "O117": [-2.65, -4.92, -0.83], "O178": [3.51, 5.3, 1.5], "O53": [-2.28, -5.49, -3.3]}}, "change of HSE06's formation energy in a cell of twice the area, eV": 0.06, "higher_forms_without_the_electronic_search": {"HSE06": [{"eV_higher": 0.09, "net_spin_moment_mu_B": 0, "new_bonds_angstrom": {"Hf8–O90": 2.29, "Hf22–O53": 2.27, "Hf22–O103": 2.39, "O118–Al131": 1.84, "Al124–O251": 1.86, "Al140–O251": 1.83, "O228–O244": 1.44, "O228–O251": 1.4}, "broken_bonds_angstrom": {"Al124–O228": 2.82, "Al131–O228": 2.58, "Al132–O244": 2.49, "Al140–O228": 2.49}}], "r²SCAN": [{"eV_higher": 0.06, "net_spin_moment_mu_B": 0, "new_bonds_angstrom": {"Hf8–O90": 2.36, "Hf22–O53": 2.42, "Hf22–O103": 2.47, "Hf22–O228": 2.38, "O115–Al168": 1.88, "O118–Al131": 1.84, "Al124–O251": 1.84, "Al132–O228": 2.12, "Al140–O251": 1.82, "O228–O244": 1.49, "O244–O251": 1.44}, "broken_bonds_angstrom": {"Hf22–O244": 2.98, "Al124–O228": 3.29, "Al131–O228": 3.25, "Al132–O244": 3.24, "Al140–O228": 3.55, "Al168–O244": 3.29}}, {"eV_higher": 0.14, "net_spin_moment_mu_B": 0, "new_bonds_angstrom": {"Hf8–O90": 2.3, "Hf22–O53": 2.3, "Hf22–O103": 2.41, "O118–Al131": 1.83, "Al124–O251": 1.86, "Al140–O251": 1.83, "O228–O244": 1.49, "O228–O251": 1.42}, "broken_bonds_angstrom": {"Al124–O228": 2.83, "Al131–O228": 2.56, "Al132–O244": 2.47, "Al140–O228": 2.49}}, {"eV_higher": 0.78, "net_spin_moment_mu_B": 0, "new_bonds_angstrom": {"Hf8–O90": 2.23, "Hf22–O53": 2.32, "Hf22–O103": 2.45, "Al131–O244": 1.84, "Al134–O251": 1.89, "O247–O251": 1.34}, "broken_bonds_angstrom": {"Hf8–O82": 2.99, "Al131–O247": 3.33, "Al134–O247": 2.5}}]}}, {"charge": "+1", "formation_energy_eV": {"HSE06": 0.36, "HISS": -0.14, "r²SCAN": 0.94}, "in_HSE06": {"net_spin_moment_mu_B": 1, "atoms": [{"atom": "O251", "bonds_angstrom": {"O228": 1.322, "Al140": 1.841, "Al124": 1.877}, "bond_angles_degrees": [94.0, 119.9, 143.6], "iao_charge": -0.3}, {"atom": "O228", "bonds_angstrom": {"O251": 1.322}, "iao_charge": -0.08, "iao_charge_in_the_clean_stack": -0.92}, {"atom": "Al124", "bonds_angstrom": {"O220": 1.779, "O88": 1.865, "O251": 1.877, "O232": 1.909, "O176": 1.97}, "iao_charge": 1.3, "iao_charge_in_the_clean_stack": 1.31}, {"atom": "Al131", "bonds_angstrom": {"O82": 1.724, "O88": 1.754, "O247": 1.783, "O118": 1.852}, "bond_angles_degrees": [90.1, 106.3, 110.5, 111.8, 116.0, 120.9], "iao_charge": 1.22, "iao_charge_in_the_clean_stack": 1.29}, {"atom": "Al140", "bonds_angstrom": {"O116": 1.723, "O63": 1.786, "O78": 1.807, "O251": 1.841}, "bond_angles_degrees": [94.0, 94.8, 95.4, 110.4, 116.6, 141.2], "iao_charge": 1.38, "iao_charge_in_the_clean_stack": 1.38}], "new_bonds_angstrom": {"O118–Al131": 1.85, "Al124–O251": 1.88, "Al140–O251": 1.84, "O228–O251": 1.32}, "broken_bonds_angstrom": {"Al124–O228": 2.78, "Al131–O228": 2.37, "Al140–O228": 2.34}, "largest_move_of_a_host_atom_angstrom": {"within 5 Å": 1.13, "beyond": 0.15}, "hirshfeld_spins": {"O228": 0.65, "O251": 0.23}, "hyperfine_couplings_MHz": [{"atom": "O228", "isotope": "O-17", "isotropic": -56.9, "principal_values": [-305.0, 66.3, 68.1]}, {"atom": "O251", "isotope": "O-17", "isotropic": -26.6, "principal_values": [-119.7, 18.2, 21.8]}, {"atom": "O244", "isotope": "O-17", "isotropic": -19.3, "principal_values": [-36.7, -10.6, -10.6]}, {"atom": "O247", "isotope": "O-17", "isotropic": -4.7, "principal_values": [-12.5, -0.9, -0.8]}], "localised_orbitals": [{"eV": 2.91, "spin": "down", "filling": 0.0, "share_on_the_near_atoms": 0.98, "largest_shares": {"O228": 0.63, "O251": 0.23}}], "included_correction_for_periodic_images_eV": 0.06, "near_atoms_angstrom": {"O247": [-0.01, 0.09, -0.32], "Al134": [1.22, 0.91, 0.79], "Al131": [0.71, -1.35, -1.08], "O228": [-0.42, -2.12, 0.86], "Hf2": [-1.77, 0.75, -1.33], "O251": [0.34, -1.8, 1.89], "O238": [2.15, 1.49, -0.65], "O191": [0.49, 0.84, 2.53], "O242": [0.54, 2.66, 0.82], "O88": [2.03, -2.01, -0.12], "O82": [-0.51, -2.38, -1.72], "O48": [-0.49, 2.06, -2.18], "O221": [-3.02, -0.47, -0.15], "O116": [-1.91, -0.56, 2.35], "O232": [2.83, -0.11, 1.36], "O118": [1.89, -1.02, -2.47], "Al152": [-1.38, 1.11, 2.86], "Al124": [2.21, -1.88, 1.73], "Hf24": [0.95, 3.2, -1.11], "Al140": [-1.05, -1.85, 3.09], "O176": [2.13, -1.24, 3.6], "O220": [2.35, -3.62, 2.08], "O78": [-1.06, -3.66, 3.23], "O63": [-0.45, -1.57, 4.75]}}, "change of HSE06's formation energy in a cell of twice the area, eV": 0.02, "higher_forms_without_the_electronic_search": {"HSE06": [{"eV_higher": 0.04, "net_spin_moment_mu_B": 1, "new_bonds_angstrom": {"Hf8–O90": 2.4, "Hf22–O53": 2.35, "Hf22–O103": 2.47, "Hf22–O228": 2.26, "O115–Al168": 1.87, "O118–Al131": 1.83, "Al124–O251": 1.72, "Al132–O228": 1.99, "Al134–O251": 2.13, "Al140–O251": 1.73, "O228–O244": 1.31}, "broken_bonds_angstrom": {"Al124–O176": 2.39, "Al124–O228": 3.3, "Al131–O228": 3.24, "Al132–O244": 2.78, "Al140–O228": 4.16, "Al168–O244": 2.31}}], "r²SCAN": [{"eV_higher": 0.06, "net_spin_moment_mu_B": 1, "new_bonds_angstrom": {"Hf8–O90": 2.39, "Hf22–O53": 2.62, "Hf22–O103": 2.51, "Hf22–O228": 2.17, "O115–Al168": 1.95, "O118–Al131": 1.85, "Al124–O251": 1.71, "Al132–O228": 1.94, "Al140–O251": 1.7, "O228–O244": 1.37}, "broken_bonds_angstrom": {"Al124–O228": 3.34, "Al131–O228": 3.25, "Al132–O244": 2.76, "Al140–O228": 4.14}}, {"eV_higher": 0.3, "net_spin_moment_mu_B": 1, "new_bonds_angstrom": {"Hf2–O251": 2.15, "Hf8–O90": 2.22, "Hf22–O53": 2.31, "Hf22–O103": 2.36, "Al131–O244": 1.82, "Al152–O251": 2.22, "O247–O251": 1.37}, "broken_bonds_angstrom": {"Hf8–O82": 3.06, "Al131–O247": 2.63}}, {"eV_higher": 0.37, "net_spin_moment_mu_B": 1, "new_bonds_angstrom": {"Al131–O244": 1.98, "Al134–O251": 1.96, "O247–O251": 1.36}, "broken_bonds_angstrom": {"Al134–O247": 2.77}}, {"eV_higher": 0.5, "net_spin_moment_mu_B": 1, "new_bonds_angstrom": {"O115–Al126": 2.1, "Al131–O251": 1.89, "Al134–O251": 1.88, "Al152–O247": 2.07, "O247–O251": 1.47}, "broken_bonds_angstrom": {"O96–Al146": 2.57, "O116–Al123": 2.42, "Al131–O247": 2.96, "Al134–O247": 2.54}}]}}, {"charge": "0", "formation_energy_eV": {"HSE06": 0.9, "HISS": 0.7, "r²SCAN": 0.75}, "in_HSE06": {"net_spin_moment_mu_B": 0, "atoms": [{"atom": "O251", "bonds_angstrom": {"Al131": 1.77, "Al134": 1.825, "Hf2": 2.075}, "bond_angles_degrees": [106.0, 115.5, 137.0], "iao_charge": -0.85}, {"atom": "Hf2", "bonds_angstrom": {"O48": 2.004, "O251": 2.075, "O221": 2.078, "O226": 2.084, "O210": 2.169, "O82": 2.177}, "iao_charge": 1.62, "iao_charge_in_the_clean_stack": 1.58}, {"atom": "O50", "bonds_angstrom": {"Hf15": 2.041, "Hf17": 2.047, "Hf40": 2.286}, "bond_angles_degrees": [92.8, 121.4, 141.1], "iao_charge": -0.77, "iao_charge_in_the_clean_stack": -0.83}, {"atom": "O247", "bonds_angstrom": {"O82": 1.417, "Al131": 1.746, "Hf22": 2.165}, "bond_angles_degrees": [105.0, 117.3, 121.3], "iao_charge": -0.44, "iao_charge_in_the_clean_stack": -0.85}, {"atom": "Hf17", "bonds_angstrom": {"O50": 2.047, "O210": 2.066, "O197": 2.121, "O85": 2.123, "O201": 2.13, "O93": 2.251}, "iao_charge": 1.63, "iao_charge_in_the_clean_stack": 1.66}, {"atom": "O81", "bonds_angstrom": {"Al172": 1.811, "Al148": 1.882, "Al127": 1.883}, "bond_angles_degrees": [99.2, 116.6, 124.0], "iao_charge": -0.91, "iao_charge_in_the_clean_stack": -0.88}, {"atom": "Hf22", "bonds_angstrom": {"O41": 1.986, "O64": 2.012, "O244": 2.114, "O247": 2.165, "O83": 2.214, "O117": 2.245}, "iao_charge": 1.66, "iao_charge_in_the_clean_stack": 1.63}, {"atom": "O82", "bonds_angstrom": {"O247": 1.417, "Hf2": 2.177, "Hf8": 2.213}, "bond_angles_degrees": [112.5, 116.1, 117.0], "iao_charge": -0.41, "iao_charge_in_the_clean_stack": -0.86}], "new_bonds_angstrom": {"Hf2–O82": 2.18, "Hf2–O251": 2.07, "Hf8–O90": 2.27, "Hf22–O83": 2.21, "Hf22–O247": 2.16, "O82–O247": 1.42, "O115–Al126": 2.25, "Al131–O251": 1.77, "Al134–O251": 1.83}, "broken_bonds_angstrom": {"Hf2–O50": 3.29, "Hf2–O247": 3.08, "Hf17–O81": 2.95, "Hf22–O82": 3.14, "Hf27–O192": 3.11, "Hf39–O83": 3.27, "O82–Al131": 2.52, "Al134–O247": 4.35}, "largest_move_of_a_host_atom_angstrom": {"within 5 Å": 2.73, "beyond": 0.59}, "included_correction_for_periodic_images_eV": 0.0, "near_atoms_angstrom": {"O251": [0.0, 0.0, 0.0], "Al131": [0.41, -1.71, 0.16], "Al134": [1.32, 0.92, 0.87], "Hf2": [-1.51, 0.43, -1.36], "O82": [-0.79, -1.5, -2.04], "O238": [2.14, 1.43, -0.65], "O228": [0.47, -1.88, 1.9], "O247": [-0.59, -2.49, -1.04], "O191": [0.57, 0.86, 2.61], "O242": [0.63, 2.67, 0.85], "O88": [2.12, -1.96, 0.03], "O48": [-0.44, 1.96, -2.11], "O116": [-1.8, -0.57, 2.26], "O221": [-3.04, -0.44, -0.26], "O232": [2.88, -0.04, 1.49], "Al152": [-1.28, 1.12, 2.81], "Hf24": [0.99, 3.13, -1.1], "O210": [-2.7, 2.24, -1.17], "O226": [-2.5, -0.28, -3.05], "O244": [0.42, -4.23, 0.46], "Hf22": [-0.13, -4.54, -1.56], "Hf8": [-1.76, -2.16, -3.92], "Hf15": [-4.28, -1.12, -1.89], "O64": [-0.32, 4.49, -1.88], "Al172": [-2.52, 3.68, 2.09], "O83": [1.9, -3.99, -2.24], "O41": [-0.61, -3.85, -3.35], "O201": [-5.09, 0.91, 0.63], "O50": [-4.6, 0.84, -2.39], "Hf17": [-4.75, 2.29, -0.96], "O117": [-2.28, -4.86, -1.02], "O85": [4.52, 2.48, -2.17], "O81": [-3.97, 4.21, 1.14], "Hf40": [-3.89, 0.52, -4.53], "O197": [4.92, 3.53, 0.14], "Al148": [-3.3, -5.17, 0.46], "O93": [-4.22, 3.89, -2.45], "Al127": [5.28, 4.25, 1.83]}}, "change of HSE06's formation energy in a cell of twice the area, eV": 0.11, "higher_forms_without_the_electronic_search": {"HSE06": [{"eV_higher": 0.11, "net_spin_moment_mu_B": 0, "new_bonds_angstrom": {"Hf2–O251": 2.04, "Hf8–O90": 2.29, "Hf22–O103": 2.83, "Hf22–O247": 2.24, "O82–O247": 1.49, "Al131–O251": 1.8, "Al134–O251": 1.83}, "broken_bonds_angstrom": {"Hf2–O247": 3.27, "Al134–O247": 4.47}}], "r²SCAN": [{"eV_higher": 0.06, "net_spin_moment_mu_B": 0, "new_bonds_angstrom": {"Hf2–O251": 2.04, "Hf8–O90": 2.3, "Hf22–O247": 2.25, "O82–O247": 1.53, "Al131–O251": 1.8, "Al134–O251": 1.84}, "broken_bonds_angstrom": {"Hf2–O247": 3.28, "Al134–O247": 4.47}}, {"eV_higher": 0.26, "net_spin_moment_mu_B": 0, "new_bonds_angstrom": {"Hf2–O251": 2.03, "Hf29–O247": 2.6, "O48–O247": 1.47, "Al131–O251": 1.8, "Al134–O251": 1.82}, "broken_bonds_angstrom": {"Hf2–O50": 3.02, "Al131–O247": 3.73, "Al134–O247": 3.7}}, {"eV_higher": 0.7, "net_spin_moment_mu_B": 0, "new_bonds_angstrom": {"Hf2–O251": 2.2, "Hf22–O94": 2.78, "Al131–O244": 2.06, "Al134–O251": 1.86, "O247–O251": 1.47}, "broken_bonds_angstrom": {"Al134–O247": 2.7}}, {"eV_higher": 0.9, "net_spin_moment_mu_B": 0, "new_bonds_angstrom": {"O115–Al126": 2.2, "Al131–O251": 1.82, "Al140–O251": 2.01, "O228–O251": 1.5}, "broken_bonds_angstrom": {"Al131–O228": 2.4}}, {"eV_higher": 1.0, "net_spin_moment_mu_B": 0, "new_bonds_angstrom": {"Al131–O251": 1.88, "Al134–O251": 1.89, "Al152–O247": 2.13, "O247–O251": 1.5}, "broken_bonds_angstrom": {"Al131–O247": 3.03, "Al134–O247": 2.51}}, {"eV_higher": 1.09, "net_spin_moment_mu_B": 0, "new_bonds_angstrom": {"Hf2–O251": 2.06, "Al131–O251": 1.97, "O247–O251": 1.49}, "broken_bonds_angstrom": {"Hf2–O247": 2.84}}, {"eV_higher": 1.36, "net_spin_moment_mu_B": 0, "new_bonds_angstrom": {"O78–Al169": 2.21, "O115–Al126": 2.01, "Al140–O205": 1.92, "Al140–O251": 1.82, "Al168–O251": 1.89, "O228–O251": 1.43}, "broken_bonds_angstrom": {"Al128–O241": 2.51, "Al140–O228": 2.75}}]}}, {"charge": "−1", "formation_energy_eV": {"HSE06": 3.19, "HISS": 3.85, "r²SCAN": 1.94}, "in_HSE06": {"net_spin_moment_mu_B": 1, "atoms": [{"atom": "O251", "bonds_angstrom": {"Al131": 1.955, "Al168": 2.051, "Hf22": 2.387}, "bond_angles_degrees": [87.9, 97.3, 136.1], "iao_charge": -0.48}, {"atom": "O88", "bonds_angstrom": {"Al124": 1.778, "Al158": 1.899, "Hf13": 2.1}, "bond_angles_degrees": [101.8, 115.5, 137.7], "iao_charge": -0.85, "iao_charge_in_the_clean_stack": -0.86}, {"atom": "Al131", "bonds_angstrom": {"O247": 1.829, "O82": 1.898, "O228": 1.933, "O251": 1.955, "O116": 1.957, "O221": 2.119}, "iao_charge": 1.23, "iao_charge_in_the_clean_stack": 1.29}, {"atom": "O116", "bonds_angstrom": {"Al140": 1.765, "Al152": 1.861, "Al131": 1.957}, "bond_angles_degrees": [91.8, 113.7, 120.1], "iao_charge": -0.89, "iao_charge_in_the_clean_stack": -0.91}, {"atom": "Al123", "bonds_angstrom": {"O188": 1.796, "O201": 1.817, "O100": 1.84, "O221": 1.877}, "bond_angles_degrees": [99.3, 103.8, 104.5, 106.1, 113.2, 126.2], "iao_charge": 1.26, "iao_charge_in_the_clean_stack": 1.27}, {"atom": "Al124", "bonds_angstrom": {"O220": 1.74, "O228": 1.741, "O88": 1.778, "O176": 1.857}, "bond_angles_degrees": [99.2, 102.6, 106.5, 106.7, 115.0, 124.6], "iao_charge": 1.33, "iao_charge_in_the_clean_stack": 1.31}, {"atom": "O232", "bonds_angstrom": {"Al134": 1.863, "Al133": 1.915, "Al158": 1.944}, "bond_angles_degrees": [96.1, 120.9, 140.8], "iao_charge": -0.88, "iao_charge_in_the_clean_stack": -0.86}], "new_bonds_angstrom": {"Hf15–O66": 2.54, "Hf22–O251": 2.39, "O88–Al158": 1.9, "O115–Al126": 2.05, "O116–Al131": 1.96, "Al128–O195": 2.13, "Al131–O221": 2.12, "Al131–O251": 1.95, "Al133–O232": 1.91, "Al168–O251": 2.05}, "broken_bonds_angstrom": {"O88–Al131": 3.93, "O116–Al123": 2.47, "Al124–O232": 2.8}, "largest_move_of_a_host_atom_angstrom": {"within 5 Å": 1.47, "beyond": 0.71}, "hirshfeld_spins": {"O251": 0.75}, "hyperfine_couplings_MHz": [{"atom": "O251", "isotope": "O-17", "isotropic": -55.8, "principal_values": [-310.5, 70.8, 72.2]}, {"atom": "O208", "isotope": "O-17", "isotropic": -34.2, "principal_values": [-60.2, -21.2, -21.0]}, {"atom": "O244", "isotope": "O-17", "isotropic": -23.5, "principal_values": [-57.5, -6.7, -6.4]}, {"atom": "O228", "isotope": "O-17", "isotropic": -7.5, "principal_values": [-20.0, -1.3, -1.3]}], "localised_orbitals": [{"eV": 2.69, "spin": "down", "filling": 0.0, "share_on_the_near_atoms": 0.95, "largest_shares": {"O251": 0.7}}], "included_correction_for_periodic_images_eV": 0.05, "near_atoms_angstrom": {"O247": [-0.44, 0.16, -0.02], "Al134": [1.08, 0.9, 0.75], "Al131": [-1.1, -1.49, 0.41], "O238": [1.89, 1.33, -0.82], "Hf2": [-1.87, 0.83, -1.37], "O228": [0.34, -1.94, 1.62], "O191": [0.37, 0.89, 2.54], "O82": [-0.81, -2.26, -1.3], "O242": [0.5, 2.67, 0.78], "O116": [-1.76, -0.87, 2.14], "O221": [-2.96, -0.65, -0.14], "O48": [-0.58, 2.08, -2.21], "Al152": [-1.45, 0.88, 2.69], "O232": [2.72, 0.56, 1.57], "O88": [2.84, -1.58, 0.35], "Al124": [2.06, -2.15, 1.84], "Hf24": [0.9, 3.2, -1.13], "O100": [-2.82, 1.58, 1.74], "Al140": [-0.78, -2.07, 3.0], "O251": [-1.58, -3.33, 0.86], "Al133": [2.11, 0.81, 3.36], "Al123": [-3.86, 0.13, 1.31], "Al158": [4.18, -0.26, 0.58], "Hf13": [3.31, -2.35, -1.55], "O176": [2.24, -1.33, 3.5], "Hf22": [-0.79, -4.36, -1.14], "O220": [2.31, -3.83, 2.21], "O188": [-4.21, -0.66, 2.89], "Al168": [-0.72, -4.87, 1.91], "O201": [-5.3, 0.99, 0.61]}}, "higher_forms_without_the_electronic_search": {"HSE06": [{"eV_higher": 0.07, "net_spin_moment_mu_B": 1, "new_bonds_angstrom": {"O115–Al126": 2.08, "Al131–O251": 2.02, "Al140–O251": 1.99, "Al168–O251": 2.05}, "broken_bonds_angstrom": {"Hf2–O50": 2.83}}], "r²SCAN": [{"eV_higher": 0.15, "net_spin_moment_mu_B": 1, "new_bonds_angstrom": {"O115–Al126": 2.08, "Al131–O251": 2.0, "Al140–O251": 1.99, "Al168–O251": 2.03}}, {"eV_higher": 0.25, "net_spin_moment_mu_B": 1, "new_bonds_angstrom": {"Hf2–O251": 2.05, "Hf22–O247": 2.13, "Al131–O251": 1.83, "Al134–O251": 1.83}, "broken_bonds_angstrom": {"Hf2–O247": 3.73, "Al134–O247": 4.58}}, {"eV_higher": 0.5, "net_spin_moment_mu_B": 1, "new_bonds_angstrom": {"Hf2–O251": 2.03, "Al131–O251": 1.76, "Al134–O251": 1.82, "Al152–O247": 1.87}, "broken_bonds_angstrom": {"Hf2–O50": 3.1, "Al131–O247": 4.04, "Al134–O247": 2.88}}, {"eV_higher": 0.71, "net_spin_moment_mu_B": 1, "new_bonds_angstrom": {"Hf15–O66": 2.41, "Hf15–O245": 2.73, "O88–Al158": 1.9, "O115–Al126": 2.06, "O116–Al131": 1.97, "Al128–O195": 2.13, "Al131–O221": 2.12, "Al131–O251": 1.93, "Al133–O232": 1.92, "Al140–O251": 1.89, "Al162–O191": 2.05}, "broken_bonds_angstrom": {"O88–Al131": 3.99, "O116–Al123": 2.47, "Al124–O232": 2.8}}]}}, {"charge": "−2", "formation_energy_eV": {"HSE06": 4.45, "HISS": 5.41, "r²SCAN": 2.6}, "in_HSE06": {"net_spin_moment_mu_B": 0, "atoms": [{"atom": "O251", "bonds_angstrom": {"Al148": 1.79, "Al140": 1.963, "Al168": 2.015, "Al131": 2.048}, "bond_angles_degrees": [85.3, 89.4, 89.5, 101.4, 131.4, 139.0], "iao_charge": -0.9}, {"atom": "Hf27", "bonds_angstrom": {"O117": 2.026, "O103": 2.069, "O53": 2.069, "O110": 2.08, "O215": 2.133, "O93": 2.298}, "iao_charge": 1.57, "iao_charge_in_the_clean_stack": 1.6}, {"atom": "O44", "bonds_angstrom": {"Al156": 1.753, "Hf15": 2.001, "Hf13": 2.205}, "bond_angles_degrees": [94.9, 117.3, 137.8], "iao_charge": -0.81, "iao_charge_in_the_clean_stack": -0.81}, {"atom": "O192", "bonds_angstrom": {"Hf39": 1.99, "Hf19": 2.116, "Hf23": 2.189}, "bond_angles_degrees": [115.5, 120.6, 120.7], "iao_charge": -0.77, "iao_charge_in_the_clean_stack": -0.8}, {"atom": "Hf39", "bonds_angstrom": {"O197": 1.974, "O192": 1.99, "O74": 2.021, "O110": 2.107, "O94": 2.14, "O178": 2.371}, "iao_charge": 1.55, "iao_charge_in_the_clean_stack": 1.58}, {"atom": "O83", "bonds_angstrom": {"Hf22": 2.057, "Hf19": 2.111, "Hf13": 2.198}, "bond_angles_degrees": [107.1, 122.1, 128.8], "iao_charge": -0.79, "iao_charge_in_the_clean_stack": -0.77}, {"atom": "Hf40", "bonds_angstrom": {"O47": 2.054, "O179": 2.063, "O90": 2.076, "O104": 2.082, "O89": 2.188, "O50": 2.215}, "iao_charge": 1.56, "iao_charge_in_the_clean_stack": 1.58}, {"atom": "O226", "bonds_angstrom": {"Hf2": 1.979, "Hf8": 2.113, "Hf15": 2.279}, "bond_angles_degrees": [93.4, 100.7, 135.7], "iao_charge": -0.76, "iao_charge_in_the_clean_stack": -0.76}], "new_bonds_angstrom": {"Hf22–O83": 2.06, "Hf22–O94": 2.45, "O115–Al126": 2.05, "Al131–O244": 2.17, "Al131–O251": 2.05, "Al140–O251": 1.96, "Al148–O251": 1.79, "Al168–O251": 2.02}, "broken_bonds_angstrom": {"Hf27–O44": 3.23, "Hf27–O192": 3.12, "Hf39–O83": 2.93, "Hf40–O226": 2.85, "O81–Al148": 3.48, "O110–Al148": 2.78, "Al128–O241": 2.44}, "largest_move_of_a_host_atom_angstrom": {"within 5 Å": 1.3, "beyond": 0.55}, "included_correction_for_periodic_images_eV": 0.22, "near_atoms_angstrom": {"O247": [-0.2, -0.17, -0.01], "Al134": [1.13, 0.77, 0.82], "Hf2": [-1.63, 0.62, -1.17], "Al131": [0.04, -2.1, 0.21], "O238": [1.96, 1.37, -0.69], "O88": [1.91, -1.95, 0.0], "O228": [0.43, -1.84, 1.97], "O191": [0.46, 0.86, 2.59], "O242": [0.5, 2.62, 0.83], "O48": [-0.48, 1.98, -2.12], "O82": [-0.41, -2.62, -1.47], "O116": [-1.95, -0.61, 2.32], "O232": [2.74, 0.0, 1.52], "O221": [-3.13, -0.46, -0.17], "Al152": [-1.35, 1.02, 2.82], "O226": [-2.03, -0.58, -2.7], "Hf24": [0.94, 3.12, -1.08], "O251": [-1.5, -3.07, 1.14], "Al140": [-1.1, -2.09, 2.79], "Hf13": [3.17, -2.26, -1.56], "Hf8": [-1.34, -2.46, -3.35], "Hf15": [-4.09, -1.13, -1.9], "O50": [-4.13, 0.86, -2.38], "Hf22": [0.28, -4.61, -1.53], "O103": [-3.15, -2.83, -2.52], "Al148": [-2.71, -4.24, 0.53], "Al168": [-0.56, -4.68, 1.89], "O83": [2.11, -4.04, -2.28], "O94": [1.94, 4.9, -0.52], "O74": [3.74, -3.82, -0.21], "O117": [-2.31, -4.75, -1.09], "O104": [-2.61, 2.24, -4.37], "O197": [4.7, 3.63, 0.01], "Hf40": [-3.85, 0.57, -4.56], "O44": [5.37, -2.34, -1.49], "O179": [-4.77, -1.12, -3.82], "O93": [-4.21, 3.94, -2.4], "O90": [-2.54, -0.53, -5.73], "Al156": [5.44, -3.25, 0.01], "Hf27": [-3.79, -4.8, -2.47], "O178": [3.65, 5.3, 1.51], "Hf39": [4.02, 5.28, -0.83], "O53": [-2.39, 5.2, -3.62], "Hf19": [3.03, -4.63, -4.08], "O110": [-5.06, -4.85, -0.82], "O192": [4.27, 5.22, -2.81], "Hf23": [5.28, 3.52, -3.75], "O47": [-5.47, 1.8, -4.85], "O215": [-4.72, -4.07, -4.24], "O89": [-5.02, -0.35, -6.16]}}, "higher_forms_without_the_electronic_search": {"r²SCAN": [{"eV_higher": 0.24, "net_spin_moment_mu_B": 0, "new_bonds_angstrom": {"Hf12–O117": 2.67, "Hf15–O66": 2.48, "Hf22–O251": 2.17, "O88–Al158": 1.91, "O115–Al126": 2.05, "O116–Al131": 2.01, "Al128–O195": 2.15, "Al131–O221": 2.23, "Al131–O251": 1.85, "Al133–O232": 1.92, "Al168–O251": 1.91}, "broken_bonds_angstrom": {"O88–Al131": 3.91, "O116–Al123": 2.44, "Al124–O232": 2.8}}, {"eV_higher": 0.3, "net_spin_moment_mu_B": 0, "new_bonds_angstrom": {"Hf12–O117": 2.19, "Hf22–O83": 1.99, "Hf22–O94": 2.39, "Hf33–O53": 2.61, "O115–Al126": 2.08, "Al131–O244": 2.19, "Al131–O251": 1.88, "Al140–O251": 1.86, "Al168–O251": 1.86}, "broken_bonds_angstrom": {"Hf17–O81": 2.86, "Hf22–O117": 3.33, "Hf39–O83": 2.93, "Al128–O241": 2.47}}, {"eV_higher": 0.44, "net_spin_moment_mu_B": 0, "new_bonds_angstrom": {"O115–Al126": 2.08, "Al131–O251": 1.91, "Al140–O251": 1.9, "Al168–O251": 1.89}, "broken_bonds_angstrom": {"Hf2–O50": 2.88, "Al128–O241": 2.46}}, {"eV_higher": 0.81, "net_spin_moment_mu_B": 0, "new_bonds_angstrom": {"Hf22–O83": 2.09, "Hf22–O94": 2.42, "O63–Al165": 2.12, "O96–Al168": 1.93, "O115–Al126": 2.18, "Al131–O244": 1.98, "Al131–O251": 1.9, "Al140–O251": 1.78, "Al148–O251": 1.74}, "broken_bonds_angstrom": {"Hf27–O44": 3.21, "Hf27–O192": 3.11, "Hf39–O83": 2.88, "O63–Al140": 2.46, "O81–Al148": 3.63, "O96–Al152": 2.97, "O110–Al148": 2.87, "Al168–O244": 2.91}}]}}], "to_add_to_HSE06's_formation_energies_eV": {"with O from amorphous Al₂O₃ that is in equilibrium with the element Al": 5.0}, "agreement_of_the_functionals": {"formation_energies_of_one_sign": "3 of 5"}, "run_times": ["r²SCAN relaxation in our DFT code, 41 runs (250 to 251 atoms): 68 to 1,012 s each on 16 vCPUs (AMD EPYC, AMD EPYC 9755, Intel Xeon, Intel Xeon 6975P-C).", "search of the defect's forms with the learned potential PET-MAD, 2 runs (251 atoms): 302 to 352 s each on 16 vCPUs (AMD EPYC, Intel Xeon).", "r²SCAN single point with a search for lower states in our DFT code, 8 runs (250 to 251 atoms): 233 to 645 s each on 16 vCPUs (AMD EPYC, Intel Xeon).", "r²SCAN rough single points on the proposed forms in our DFT code, 6 runs (251 atoms): 88 to 413 s each on 16 vCPUs (AMD EPYC, Intel Xeon, Intel Xeon 6975P-C).", "r²SCAN relaxation in our DFT code, 7 runs (251 atoms): 14 to 48 s each on one H100.", "relaxations with a learned potential, and not DFT, 10 runs (251 atoms): 9 to 21 s each on one shared H100.", "HSE06 relaxation in our DFT code, 6 runs (250 to 251 atoms): 497 to 2,074 s each on 16 vCPUs (AMD EPYC, Intel Xeon).", "HSE06 single point with a search for lower states in our DFT code (250 atoms): 50 s on one H200.", "HSE06 relaxation in our DFT code, 4 runs (251 atoms): 692 to 1,378 s each on 32 vCPUs (AMD EPYC, Intel Xeon).", "HSE06 single point with a search for lower states in our DFT code, 9 runs (251 atoms): 901 to 5,257 s each on 32 vCPUs (AMD EPYC, Intel Xeon).", "HISS single point with a search for lower states in our DFT code, 5 runs (251 atoms): 935 to 1,749 s each on 32 vCPUs (AMD EPYC).", "HISS single point with a search for lower states in our DFT code (250 atoms): 88 s on one H200.", "TASK single point with a search for lower states in our DFT code, 6 runs (250 to 251 atoms): 205 to 482 s each on 16 vCPUs (AMD EPYC, Intel Xeon, Intel Xeon 6975P-C).", "HSE06 relaxation in our DFT code (500 atoms): 27 s on one H200.", "HSE06 relaxation in our DFT code, 5 runs (501 atoms): 50 to 116 s each on one H100."]}